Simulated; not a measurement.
{"formula": "Bi2O2Se", "space_group": "I4/mmm", "property": "the electronic and static permittivities, Born charges and optical vibrations at Γ", "method": {"name": "the dielectric response, starting from the crystal as relaxed in r²SCAN0", "program": "our DFT code", "run_in": "r²SCAN0", "by_quantity": ["birefringence: r²SCAN0, of the electrons alone, at long wavelengths; in size", "refractive index: r²SCAN0, of the electrons alone, at long wavelengths"], "in_general": "Perturbation theory gives the electronic permittivity and, except in most magnets, the Born charges. Where it can't take the ground state's functional, another stands in. Harmonic vibrations give the ions' part. Against measurements, r²SCAN's electronic permittivity was typically 5% off (HSE06's 2%), at worst 31% high or 66% low, and the top frequency 3%. Across 120 crystals, r²SCAN's static permittivity was typically 4% off below 20, and 21% above. Our DFT code gives the electrons' response and force constants. A repeat uses VASP. Our own scripts take slopes where runs give only forces or Berry phases, impose symmetry and sum rules, find the modes, and apply Gonze and Lee's formulas.", "caveats": ["Our DFT code calculated the response to a field and the vibrations at Γ by perturbation theory in r²SCAN0, for the relaxed crystal. The field's k-mesh was a little too coarse. So the response is corrected by two thirds of the change that r²SCAN shows from that mesh to a converged one, since HSE06's electronic permittivity changed by about that share in our tests."]}, "caution": "Some of these results are doubtful; see the notes after them.", "values": {"electronic_permittivity": 9.51, "static_permittivity": null, "refractive_index": 3.084, "birefringence": 0.342, "lowest_optical_vibration_at_Γ_in_cm⁻¹": -17, "highest_vibration_at_Γ_without_the_longitudinal_shift_in_cm⁻¹": 449, "highest_vibration_at_Γ_with_the_longitudinal_shift_in_cm⁻¹": 550}, "structure": {"cell": {"a": 3.862, "c": 12.197}, "sites": [["Bi", "4e", 0, 0, 0.352], ["O", "4d", 0, 0.5, 0.25], ["Se", "2a", 0, 0, 0]], "relaxed_in": "r²SCAN0", "starting_structure": "a calculated one from the Materials Project"}, "notes_on_the_results": {"notes": ["Our DFT code calculated the response to a field and the vibrations at Γ by perturbation theory in r²SCAN0, for the relaxed crystal. The field's k-mesh was a little too coarse. So the response is corrected by two thirds of the change that r²SCAN shows from that mesh to a converged one, since HSE06's electronic permittivity changed by about that share in our tests. Uncorrected, its mean is 9.39.", "Electronic permittivity ε∞, with the ions held: 10.20 in the plane of a and b and 8.13 along c, with a mean of 9.51. Well below the gap and above the vibrations, the mean gives a refractive index of 3.084, and the birefringence is 0.342, with the lower index for a field along c.", "Born charges in e, as means over directions: Bi +5.94, O −4.02, Se −3.84 (principal values −4.21, −4.21 and −3.11).", "The static permittivity is too unsure to count as a result. A polar vibration, at 17i cm⁻¹, is too near zero to tell whether the crystal would distort, since for such a vibration a real frequency under 21 cm⁻¹ can't be told from an imaginary one. From the electrons and the real vibrations alone, the static permittivity would be 24.0 in the plane of a and b and 240 along c, with a mean of 96.0.", "Optical vibrations at Γ, without the longitudinal shift, in cm⁻¹: 17i* (×2), 38*, 63 (×2), 174, 258* (×2), 381, 407*, 449 (×2). Those marked * are infrared-active. The lowest one's kinetic energy is 77% Se and 19% Bi, and the highest one's 100% O. With the field that a long polar wave brings, the highest frequency in any direction is 550 cm⁻¹, and that vibration's kinetic energy is 93% O."], "on_the_method": {"caveats": ["The static permittivity is too unsure to count as a result. A polar vibration, at 17i cm⁻¹, is too near zero to tell whether the crystal would distort, since for such a vibration a real frequency under 21 cm⁻¹ can't be told from an imaginary one."]}}, "run_times": {"this_calculation": ["Our DFT code, r²SCAN0 DFPT Γ-point phonons with their ground state (5 atoms, 147 k-points): 7.8 min on 16 vCPUs (Intel Xeon).", "Our DFT code, r²SCAN0 single point (5 atoms, 75 k-points): 22 s on 16 vCPUs (Intel Xeon).", "Our DFT code, r²SCAN0 DFPT permittivity and Born charges with their ground state (5 atoms, 75 k-points): 62 s on 16 vCPUs (AMD EPYC).", "Our DFT code, r²SCAN0 DFPT permittivity and Born charges with their ground state (5 atoms, 243 k-points): 2.1 min on 32 vCPUs (Intel Xeon).", "Our DFT code, r²SCAN DFPT permittivity and Born charges with their ground state, 2 runs (5 atoms): 18 s (75 k-points) and 50 s (243 k-points) on 4 vCPUs.", "Our DFT code, r²SCAN DFPT permittivity and Born charges with their ground state (5 atoms, 147 k-points, 1,728-point k-mesh for the field's response in a reduced basis, 4,608-point k-mesh for the sum of the electric susceptibility): 2.6 min on 16 vCPUs (AMD EPYC).", "Together these used 4.3 vCPU-hours."]}}